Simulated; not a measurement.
{"formula": "AuScSnS3", "space_group": "Cmcm", "property": "elastic stiffness", "method": {"name": "r²SCAN, from the stresses under strains of about 1% with the atoms relaxed, at 0 K", "program": "dft", "known_error": "In our tests of r²SCAN on semiconductors and insulators without moments, the bulk modulus was typically 6% from the measured one (167 crystals), and the shear modulus 4%, mostly too high (57)."}, "notes": ["The constants are the independent ones, in Voigt's notation, with x along a and y in the plane of a and b.", "The first three moduli are a polycrystal's, as Hill's means of Reuss's and Voigt's bounds, and they give the sound speeds and the Debye temperature. The hydrostatic bulk modulus is a single crystal's, in the limit of zero pressure. The minimum conductivity is Cahill's estimate of what vibrations alone would carry in the same solid fully disordered, at high temperature, and isn't the crystal's.", "An elastically stable crystal can still have unstable vibrations.", "The values leave out spin–orbit coupling."], "values": {"bulk_modulus_GPa": 55.0, "shear_modulus_GPa": 28.2, "young_modulus_GPa": 72.3, "poisson_ratio": 0.28, "elastically_stable": true, "elastic_constants_GPa": {"C11": 87.9, "C12": 32.3, "C13": 33.3, "C22": 64.0, "C23": 34.0, "C33": 185, "C44": 17.6, "C55": 25.5, "C66": 31.9}, "density_g_per_cm3": 5.64, "hydrostatic_bulk_modulus_GPa": 50.4, "bulk_modulus_bounds_GPa": [50.4, 59.6], "shear_modulus_bounds_GPa": [25.6, 30.8], "universal_anisotropy_index": 1.2, "bulk_over_shear_modulus": 1.95, "young_moduli_along_x_y_z_GPa": [70.0, 49.4, 164], "linear_compressibilities_along_x_y_z_per_TPa": [6.43, 11.2, 2.18], "longitudinal_sound_speed_km_per_s": 4.05, "transverse_sound_speed_km_per_s": 2.24, "mean_sound_speed_km_per_s": 2.49, "debye_temperature_K": 263, "minimum_lattice_thermal_conductivity_W_per_m_K": 0.6}, "structure": {"cell": {"a": 3.824, "b": 14.033, "c": 10.024}, "sites": [["Au", "4c", 0, 0.3418, 0.25], ["Sc", "4a", 0, 0, 0], ["Sn", "4c", 0, 0.6839, 0.25], ["S", "4c", 0, 0.0511, 0.25], ["S", "8f", 0, 0.3751, 0.0217]], "relaxed_in": "r²SCAN", "starting_structure": "a calculated one from the Open Quantum Materials Database"}, "ground_state": {"method": "r²SCAN", "program": "dft", "energy_above_hull_meV_per_atom": 39, "magnetic_order": "none"}, "notes_on_the_results": {"notes": ["The remaining notes are on the crystal's structure and ground state.", "At its size, the gap in r²SCAN is typically 20 to 40% too narrow, by our tests, and can be under half the real one."]}, "run_times": {"this_property": ["r²SCAN relaxation in a fixed cell for the elastic constants, 7 runs (12 atoms, 180 k-points): from 14 s (4 steps) to 23 s (5 steps) on 16 vCPUs (AMD EPYC), summing to 2.4 min."]}}